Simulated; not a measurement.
{"formula": "PrScO3", "space_group": "Pnma", "property": "an insulator's quasiparticle gap, as photoemission measures it", "method": {"name": "G₀W₀, starting from the crystal as relaxed in r²SCAN", "program": "dft", "settings": {"start": "HSE06"}, "as_run": ["G₀W₀ from HSE06, by the DFT code, on the structure that r²SCAN relaxed in the DFT code, with the screening's full dependence on frequency and without spin–orbit coupling or phonons."], "by_quantity": ["band gap, least direct gap: G₀W₀ from HSE06"], "in_general": "One step of many-body perturbation theory corrects a starting functional's band edges for screened exchange and correlation. Excitons, phonons and spin–orbit coupling, which usually lower absorption edges, are left out. Started from r²SCAN it averaged 0.1 eV above 24 simple solids' measured gaps, and started from HSE06 0.3, scattering by 0.2. From r²SCAN, shallow filled d levels left gaps too narrow, by 1.4 eV in CuCl and 0.5 in ZnO, probably partly because our basis is incomplete. The DFT code calculates the quasiparticle levels. Our own scripts extrapolate them in plane waves and k-points, interpolate the corrections onto the crystal's denser bands, and for heavy atoms may estimate spin–orbit coupling from its effect in r²SCAN.", "caveats": ["Our PAW files hold the 4f electrons of Pr in the core, as those of a trivalent ion, so its 4f moments and levels are left out unless a method treats that shell by name."]}, "notes": ["G₀W₀ from HSE06, by the DFT code, on the structure that r²SCAN relaxed in the DFT code, with the screening's full dependence on frequency and without spin–orbit coupling or phonons.", "The 4f electrons of Pr are held in the core, so this is the gap between the other bands, and any 4f level inside it is missed. There is no harder PAW file with that core, so every run has the usual one for Pr."], "caution": "Some of these results are doubtful; see the notes after them.", "structure": {"cell": {"a": 5.812, "b": 8.054, "c": 5.618}, "sites": [["Pr", "4c", 0.0536, 0.25, 0.4855], ["Sc", "4a", 0, 0, 0], ["O", "4c", 0.4638, 0.25, 0.603], ["O", "8d", 0.2023, 0.5548, 0.7017]], "relaxed_in": "r²SCAN", "starting_structure": "a measured one from the Crystallography Open Database"}, "values": {"band_gap_by_G₀W₀_from_HSE06_in_eV": 7.29, "least_direct_gap_by_G₀W₀_from_HSE06_in_eV": 7.29, "excess_of_the_least_direct_gap_over_the_band_gap_by_G₀W₀_from_HSE06_in_eV": 0}, "notes_on_the_results": {"notes": ["Band gap by G₀W₀: 7.29 eV, direct, at Γ. Other k-points, in another valley or along a flat band, lie so near an edge in energy that whether the gap is direct is too close to tell. Taken at face value, the valence band is 0.03 eV lower at a point near k = (0.13, 0, 0.2) than at Γ, and the conduction band is 0.02 eV higher at a point near k = (0.07, 0, 0.22) than at Γ. Here k is in the reciprocal axes of the conventional cell.", "In HSE06, G₀W₀'s two edge states lie 6.09 eV apart. With bare exact exchange in place of HSE06's exchange and correlation they would lie 16.0 eV apart, so screening takes back 8.7 eV. The quasiparticles' weights Z are 0.79 at the top and 0.83 at the bottom.", "Convergence: 27 k-points, with the screening and the empty bands cut off at 100 eV, give an unconverged 6.93 eV. Extrapolating the mesh, from 8 and 27 points, changes that by 0.00 eV. Extrapolating the basis, by runs with harder PAW files and cutoffs of up to 260 eV on a coarser mesh, from r²SCAN, and by a remainder that is fitted to higher cutoffs in small cells, changes it by +0.37 eV. The numerical error is about ±0.08 eV, mostly from the basis."], "on_the_method": {"caveats": ["The numerical error is about ±0.08 eV, mostly from the basis."], "uncertainty_of_the_calculation": {"band gap": "0.08 eV"}}}, "run_times": {"this_calculation": ["G₀W₀@HSE06 quasiparticle energies with their ground state (20 atoms, 8 k-points, 677 bands, 100 eV screening cutoff): 2.4 min on 4 vCPUs (Intel Xeon).", "G₀W₀@HSE06 quasiparticle energies with their ground state (20 atoms, 3×3×3 k-mesh, 677 bands, 100 eV screening cutoff): 39 s on 16 vCPUs (AMD EPYC).", "G₀W₀@r²SCAN quasiparticle energies with their ground state, 3 runs (20 atoms, 2 k-points): from 19 s (677 bands, 100 eV screening cutoff) to 68 s (1,346 bands, 165 eV screening cutoff) on 4 vCPUs (Intel Xeon), summing to 2.0 min.", "G₀W₀@r²SCAN quasiparticle energies with their ground state (20 atoms, 2 k-points, 2,583 bands, 260 eV screening cutoff): 30 s on 16 vCPUs (AMD EPYC).", "r²SCAN single point with band energies (20 atoms, 36 k-points, bands at 8 k-points): 13 s on 4 vCPUs (Intel Xeon).", "Together these used 37 vCPU-minutes."]}}